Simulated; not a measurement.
{"formula": "MnRh", "space_group": "Pm-3m", "property": "vacancy", "of": {"defect": "Mn vacancy", "charge": 0}, "method": {"name": "r²SCAN supercell, relaxed in a fixed cell", "program": "dft", "known_error": "In 25 pure metals the vacancy's energy was 0.3 eV from the measured one on average and up to 1.1 eV off; no alloy or metallic compound was checked, and of magnetic compounds only two oxides, whose O vacancies were 0.3 and 0.9 eV too high."}, "notes": ["It is in an antiferromagnetic supercell of 56 atoms that repeats every 9.6 Å.", "In the compound the chemical potential of Mn is at most its element's, and wherever it is lower, the vacancy costs less by as much.", "The remaining notes are on the crystal's structure and ground state.", "r²SCAN can give a metal moments that are too large, or that the real one lacks, and can choose the wrong order.", "r²SCAN's large moments on Mn made several metals' volumes over 5% too large in our tests."], "caution": "The crystal's structure or ground state is in some doubt; see the notes after the results.", "structure": {"cell": {"a": 3.034}, "sites": [["Mn", "1a", 0, 0, 0], ["Rh", "1b", 0.5, 0.5, 0.5]], "relaxed_in": "r²SCAN", "starting_structure": "a measured one from the Crystallography Open Database"}, "values": {"formation_energy_with_its_atom_put_in_its_element_eV": 2.58, "the_same_with_no_atom_moved_eV": 2.83, "element_as": "antiferromagnetic δ-Mn (space group Im-3m, lower in r²SCAN than its usual form)", "change_of_net_moment_muB": 5.0}, "ground_state": {"method": "r²SCAN", "program": "dft", "energy_above_hull_meV_per_atom": 0, "magnetic_order": "antiferromagnetic", "kind_of_order_is_decided_in_this_method": false}, "notes_on_the_results": {"notes": ["Relaxing moves the nearest atoms: 8 Rh by 0.12 Å inwards on average; 6 Mn by 0.02 Å outwards on average.", "A learned potential (PET-OMat) gave DFT its first guess, and found no other low minimum by pushing the atoms around this vacancy.", "The remaining notes are on the crystal's structure and ground state.", "The magnetic order is undecided, since the lowest states are too close to rank with confidence."]}, "run_times": {"this_property": ["The learned potential PET-OMat, relaxations of a supercell with a vacancy (55 atoms, 1 defect position): 26 s on 16 vCPUs (AMD EPYC).", "r²SCAN relaxation in a fixed cell, 2 runs (3×3×3 k-mesh, spin-polarised): 1.8 min (55 atoms, 5 steps) and 1.8 min (56 atoms, 4 steps) on 16 vCPUs (AMD EPYC).", "r²SCAN single point (8 atoms, 1,225 k-points, spin-polarised): 6 s on one H100 GPU.", "r²SCAN single point (8 atoms, 189 k-points, spin-polarised): 22 s on 4 vCPUs (AMD EPYC 9R45).", "r²SCAN single point, 2 runs (55 atoms, spin-polarised): 66 s (3×3×3 k-mesh) and 4.1 min (175 k-points) on 16 vCPUs (AMD EPYC).", "Together these used 2.5 vCPU-hours and 6 s of an H100.", "Its runs, timed or not, include those on the perfect crystal, but not any shared ones behind its element's energy."]}}